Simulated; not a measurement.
{"formula": "ZnIn2Se4", "space_group": "I-4", "property": "relaxed structure and formation energy", "method": {"name": "r²SCAN+rVV10", "program": "dft", "known_error": "On compounds with a large volume per atom in our tests, it missed measured formation enthalpies by 0.06 eV per atom and volumes by 1.7% on average. Its competing phases and elements may have used any of our builds. Put on one zero, their energies agreed within 0.13 meV per atom in nine of ten, but about one magnetic run in fifty ended in another state."}, "notes": ["A learned potential took the relaxation's first steps, and DFT finished it. No distortion of lower symmetry was looked for, except any that an order of spins or orbitals brings, so the crystal may be unstable against one.", "The hull is built from a list of measured and predicted phases of these elements, in the same method. Most of those were relaxed by a learned potential and then loosely by DFT, which in a few left the potential's cell as it was.", "A label such as In1 counts that element's sites, in the structure's order.", "The formation energy is relative to hcp Zn, fcc In and trigonal Se.", "The gap in r²SCAN+rVV10 is typically 20 to 30% too narrow, by our tests."], "structure": {"cell": {"a": 5.702, "c": 11.535}, "sites": [["Zn", "2a", 0, 0, 0], ["In", "2b", 0, 0, 0.5], ["In", "2c", 0, 0.5, 0.25], ["Se", "8g", 0.2153, 0.2635, 0.8685]], "relaxed_in": "r²SCAN+rVV10", "before_relaxation": {"source": "a measured one from the Crystallography Open Database", "space_group": "I-4", "cell": {"a": 5.711, "c": 11.42}, "sites": [["Zn", "2a", 0, 0, 0], ["In", "2b", 0, 0, 0.5], ["In", "2c", 0, 0.5, 0.25], ["Se", "8g", 0.22, 0.26, 0.87]]}}, "values": {"formation_energy_eV_per_atom": -0.737, "energy_above_hull_meV_per_atom": 0, "cohesive_energy_eV_per_atom": 3.28, "band_gap_eV": 1.47, "gap_is_direct": true, "least_direct_gap_eV": 1.47, "density_g_per_cm3": 5.41, "volume_Å3_per_atom": 26.79, "magnetic_order": "none", "dimensions_of_bonding": 3, "is_polar": false, "nearest_neighbours_Å": {"Zn–Se": 2.46, "In–Se": 2.6}, "neighbours": {"Zn": "4 Se at 2.46 Å [ZnSe₄ tetrahedron, angles 104 to 112°]", "In1": "4 Se at 2.60 Å [InSe₄ tetrahedron]", "In2": "4 Se at 2.60 Å [InSe₄ tetrahedron, angles 106 to 117°]", "Se": "1 Zn at 2.46 Å and 2 In at 2.60 Å"}, "lowest_mixture_of_other_formulas": [{"formula": "In2Se3", "space_group": "I4_1/amd", "share_of_atoms": 0.714, "formation_energy_eV_per_atom": -0.674, "structure_is_by_analogy": true}, {"formula": "ZnSe", "space_group": "F-43m", "share_of_atoms": 0.286, "formation_energy_eV_per_atom": -0.828, "structure_is_from": "the Materials Project"}], "energy_above_that_mixture_meV_per_atom": -19}, "measured": ["Measured at an unlisted temperature: a = 5.711 Å and c = 11.420 Å (Hahn et al., Zeitschrift für anorganische und allgemeine Chemie 279, 241, 1955; COD 1537376). The relaxed volume is 0.7% larger. In the measured cell, the relaxed fractional coordinates put every atom within 0.04 Å of its measured place.", "The measured band gap is 1.82 eV, at an unstated temperature, taken here to be of the form with space group I-4 (quoted by Kim et al., Scientific Data, 2020).", "A measured gap includes the effects of vibrations and of spin–orbit coupling, which usually narrow it, and an optical one is lower again by the exciton's binding. Where the gap is indirect, a value that isn't said to be direct or indirect may be the lowest direct gap.", "Measured: band gap 1.82 eV (defect chalcopyrite, 298 K).", "Measured: density 5.44 g/cm³ (defect chalcopyrite).", "Measured: smallest direct gap 1.82 eV (thiogallate, 300 K, optical).", "Measured: volume 26.60 Å³/atom (diffraction)."], "notes_on_the_results": {"notes": ["Through its 4 Se, Zn shares corners with 8 In. Through its 4 Se, each In shares corners with 4 Zn and 4 In (In–Se–In 103°).", "Another structure of this formula, one from the Materials Project in space group I-42m, lies 1 meV per atom above the crystal, which counts as a tie, and has nearly the same volume.", "The relaxed crystal is itself among the listed phases, one from the Materials Project, and the Materials Project or the COD lists a sample in its space group.", "No moments survive from a start with parallel spins.", "The band gap is direct, at Γ."]}, "run_times": {"relaxation_and_ground_state": ["r²SCAN+rVV10 single point, 2 runs (7 atoms): 13 s (4×4×4 k-mesh, spin-polarised) and 13 s (200 k-points) on 4 vCPUs (AMD EPYC).", "r²SCAN+rVV10 relaxation (7 atoms, 4×4×4 k-mesh, 5 steps): 15 s on 4 vCPUs (AMD EPYC).", "r²SCAN+rVV10 single point with band energies, 2 runs (7 atoms, 4×4×4 k-mesh): 7 s (bands at 3 k-points) and 15 s (bands at 62 k-points) on 4 vCPUs (AMD EPYC).", "Together these used 4.2 vCPU-minutes."]}}